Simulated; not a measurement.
{"formula": "TaCoSn", "space_group": "F-43m", "property": "point defect", "of": {"defect": "C on Sn's site"}, "method": {"name": "HSE06 supercell at one k-point, with the atoms held where r²SCAN left them after a search in PBEsol, and corrected for its size", "program": "VASP 6.6.1, with our DFT code for the band gap and the permittivities, and pydefect 0.10.1 for the correction"}, "notes": ["This method has missed carriers that trap themselves on low-spin Co in its oxides, so it may miss one on Co here, and a level near a band edge may in truth be deeper.", "An electron that might trap itself beside it wasn't sought. Only the nearest neighbours are listed, so longer bonds may be left out.", "HSE06 may make the gap of a non-magnetic compound of Co far too wide, as it does pyrite's by over 1 eV, so levels may lie nearer one edge or both than is given.", "The remaining notes are on the crystal's structure and ground state.", "In an intermetallic compound, boride, carbide or silicide of a transition metal, the gap in r²SCAN can be too wide as well as too narrow."], "caution": "Some of these results are doubtful; see the notes after them.", "structure": {"cell": {"a": 5.919}, "sites": [["Ta", "4a", 0, 0, 0], ["Co", "4c", 0.25, 0.25, 0.25], ["Sn", "4b", 0.5, 0.5, 0.5]], "relaxed_in": "r²SCAN", "starting_structure": "a calculated one from the Materials Cloud three-dimensional crystals database, as copied in the data set Massive Atomic Diversity"}, "values": {"host_band_gap_eV": 1.52, "stable_charges": null, "transition_levels": [{"charges": "+2/0", "above_valence_band_eV": null, "below_conduction_band_eV": null}]}, "ground_state": {"method": "r²SCAN", "program": "our DFT code", "energy_above_hull_meV_per_atom": 0, "magnetic_order": "none"}, "notes_on_the_results": {"notes": ["Charges from +2 to −2 were calculated, in a supercell of 48 atoms whose images lie 10.3 Å apart. There, at one mean-value k-point, away from Γ, VASP relaxed 20 defect structures with PBEsol, and then, with r²SCAN, the best at each charge that the defect held. A relaxation stops, often at its first step in the second functional, once it is predicted to gain under 4 meV more in the first or 8 meV in the second, and that gain is counted. One that runs out of steps may have up to 50 meV left. The size correction (after Kumagai and Oba) uses a static permittivity of 29.", "VASP then ran HSE06 on four of the defect's structures and on the perfect cell, with the atoms held. Those are the states that were stable in r²SCAN or might become so, and the hybrid hasn't tested any other charge. The valence-band top is the perfect cell's highest level, moved by r²SCAN's step from its k-point to the true top, and the gap of 1.5 eV is HSE06's by our DFT code. These values leave out spin–orbit coupling, which narrows the ground state's gap by 0.02 eV.", "In a hybrid, at least one of this crystal's defects came out stable throughout the gap with its spin spread over many atoms. So the host's own atoms probably take moments in any cell that has spin, which then lies far too low beside those that were run without it. No charge or level here is settled.", "A carrier is widely spread in the hybrid. In so small a cell its exchange with itself and the size correction then make its level too deep, so that isn't settled.", "A charge of −1 isn't counted, since its last carriers are probably the band's own, which only so small a cell holds near the defect.", "As the Fermi level rises through the gap, the defect's charge seems to go from +2 to 0, then −1. (+2/0) isn't settled: at a charge of +1, its electron might trap itself in so polar a crystal, and no distortion that would trap it was calculated. Whatever that state's energy, the charges +2 and 0 cross 0.41 eV above the valence-band top and 1.12 eV below the conduction-band bottom. The charge of 0 may not be stable at all, since the state at a charge of +1 may lie lower. (0/−1) isn't settled, and came out 1.44 eV above the valence-band top and 0.08 eV below the conduction-band bottom.", "Counting from the valence-band top, the study from r²SCAN's energies, in the same gap, has (+2/0) unsettled at 0.49 eV.", "At a charge of 0, it has 3 Co at 2.22 to 2.25 Å and 6 Ta at 2.59 to 3.14 Å, where Sn had 4 Co at 2.56 Å and 6 Ta at 2.96 Å (of which 1 Co is now 3.05 Å away), and lies 0.5 Å off the site. At a charge of −1, with one unpaired electron and 42% of the atoms' spin on three Co, it has 3 Co at 2.18 to 2.25 Å and 3 Ta at 2.48 Å, where Sn had 4 Co at 2.56 Å and 6 Ta at 2.96 Å (of which 3 Ta are now 3.34 Å away and 1 Co is now 3.38 Å away), and lies 0.8 Å off the site. At a charge of +2, it has 3 Co at 2.11 to 2.14 Å and 3 Ta at 2.49 to 2.54 Å, where Sn had 4 Co at 2.56 Å and 6 Ta at 2.96 Å (of which 3 Ta are now 3.41 to 3.47 Å away and 1 Co is now 3.30 Å away), and lies 0.7 Å off the site.", "At a charge of −1 a carrier has a wide orbital, which in so small a cell gains up to 0.16 eV too much by exchange with itself, so it may be bound that much less."], "on_the_method": {"known_error": "This sort of defect wasn't checked systematically, but donors' levels deeper than 0.1 eV were 0.3 eV from measured ones on average, and anion vacancies' 0.5 eV."}}, "run_times": {"this_property": ["Our DFT code, r²SCAN single point (3 atoms, 6×6×6 k-mesh): 5 s on 4 vCPUs (Intel Xeon).", "Our DFT code, HSE06 single point with band energies (3 atoms, 7×7×7 k-mesh, bands at 4 k-points): 23 s on 16 vCPUs (Intel Xeon).", "Our DFT code, r²SCAN single point with band energies (3 atoms, 7×7×7 k-mesh, bands at 4 k-points): 5 s on 4 vCPUs (Intel Xeon).", "Our DFT code, r²SCAN DFPT Γ-point phonons, permittivity and Born charges with their ground state (3 atoms, 7×7×7 k-mesh, further k-points of its own for the field's response): 10 s on 4 vCPUs (Intel Xeon).", "pydefect, finite-size charge corrections, 23 runs: 1 to 3 s each on 4 vCPUs, summing to 48 s.", "Its runs, timed or not, include those on the perfect crystal, and the semilocal search for the defect's structures."]}}